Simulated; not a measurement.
{"formula": "LaCu2GaAl", "space_group": "P4/nmm", "property": "Bader charges", "method": {"name": "r²SCAN, with Bader's analysis of the density", "program": "our DFT code", "known_error": "In our tests on over 100 crystals, our DFT code's and VASP's mean charges of an element differed by 0.01 e in the median, and by about 0.3 e at most, in perchlorates, where our DFT code's match a calculation with all the electrons."}, "notes": ["Sites are numbered by element in the order of the structure's list, and are given only where an element's atoms differ by 0.05 e or more.", "A Bader charge is not an oxidation state: in a salt it's usually smaller, and in an alloy it also counts how the atoms share the space.", "Our own script averages the atoms' charges, and gives any maximum of the density on a bond between two like atoms of a non-metal or metalloid to those atoms.", "Electrons between the atoms, as in an electride, count as an atom's unless the density has a maximum there."], "structure": {"origin_choice": 2, "cell": {"a": 4.317, "c": 9.968}, "sites": [["La", "2c", 0.25, 0.25, 0.2509], ["Cu", "2a", 0.75, 0.25, 0], ["Cu", "2c", 0.25, 0.25, 0.6286], ["Ga", "2b", 0.75, 0.25, 0.5], ["Al", "2c", 0.25, 0.25, 0.8784]], "relaxed_in": "r²SCAN", "starting_structure": "a calculated one from the Open Quantum Materials Database"}, "values": {"mean_charges_e": {"La": 1.51, "Cu": -1.14, "Ga": -0.19, "Al": 0.95}, "charges_of_unlike_sites_e": {"Cu1": -1.37, "Cu2": -0.9}, "mean_basin_volumes_Å3": {"La": 22.1, "Cu": 20.1, "Ga": 18.1, "Al": 12.5}}, "ground_state": {"method": "r²SCAN", "program": "our DFT code", "energy_above_hull_meV_per_atom": 71, "magnetic_order": "none"}, "run_times": {"this_property": ["Our DFT code, r²SCAN single point with Bader charges (10 atoms, 486 k-points): 35 s on 4 vCPUs (AMD EPYC)."]}}